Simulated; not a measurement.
{"material": "Ag(001) on YF₃(001) (β-YF₃ structure)", "family": "metal films on oxides and halides", "design": {"metal": "Ag(001)", "substrate": "YF3(001)"}, "interface": "Ag(001) on YF₃(001) (β-YF₃ structure)", "metal_structure": "fcc", "model": "A clean film on a clean face, at 0 K. It is strained to a common cell with at least six of its atoms to a layer, and never to a smaller one or a multiple of that, even where the two lattices match, so it usually meets the face at many different sites. The work of adhesion is the work to part them, or twice the metal's surface energy if that is less. The contact angle follows from it by the Young–Dupré equation.", "method": "r²SCAN+rVV10 with PAW at 450 eV, in the DFT code. The learned potential PET-MAD searched for the face's reconstruction and the film's placing, and DFT relaxed the lowest that it found, with the ceramic's lower half held and the film's outer layers rigid. There is no dipole correction. Each material's crystal and surface energy, and an insulator's band edges, were calculated once beforehand, and aren't among this design's timed runs.", "check_against_measurements": {"summary": "The work of adhesion was compared with published wetting, mostly read at second hand (Harding 1970, Ogino 1973, Li 1992, Gladkikh 2015, and others). Nearly all is of liquid drops, whose works were divided by 0.78, the median ratio of the liquids' measured tensions to the calculated surface energies. On 46 pairs, changes were 0.73 J/m² off, against 0.84 for predicting none, but changes of substrate alone were no better than predicting none, and Fe, Co and Ni on silica came out about 1 J/m² too low. So the least change is supported only for a change of metal. A single contact angle, fitted to all pairs, does better, at 0.60. Pairs that reacted in the laboratory were left out, though some are allowed here, such as Ti on MgO. The angle was not scored, and the height and the barrier are unchecked. Three pairs that were found later, on Y₂O₃ and BaTiO₃, were missed by 0.4 to 0.6 J/m², and leave those figures nearly as they are. Only 16 of the listed crystals were compared, so the rest are unchecked, as are films of Sb, Bi and compounds.", "properties": {"work of adhesion": {"bar": "missed, with an error in a change of 0.73 J/m² where at most 0.45 was allowed, and 73% of signs right where 80% were needed", "least_change_taken_as_resolved": "0.8 J/m²"}}, "failed": {"a work of adhesion's change between two substrates": "an error in a change of 0.68 J/m², against a bar of 0.45 and 0.60 for predicting no change"}}, "work_of_adhesion_J_per_m2": 0.56, "work_to_part_J_per_m2": 0.56, "work_to_part_before_sides_relax_J_per_m2": 0.66, "work_to_part_by_PET_MAD_J_per_m2": 0.4, "given_back_as_sides_relax_J_per_m2": {"film": 0.02, "ceramic": 0.09}, "contact_angle_degrees": 124, "metal_surface_energy_J_per_m2": 1.29, "ceramic_surface_energy_mean_of_both_faces_J_per_m2": 1.05, "first_layer_above_highest_ceramic_atom_angstrom": 2.28, "first_layer_to_nearest_ceramic_atom": {"Ag–F": {"least_angstrom": 2.43, "mean_angstrom": 2.84, "film_atoms": 16, "film_atoms_near_the_least": 9, "near_means_within_angstrom": 0.35}, "Ag–Y": {"least_angstrom": 3.13, "mean_angstrom": 3.66, "film_atoms": 16, "film_atoms_near_the_least": 4, "near_means_within_angstrom": 0.35}}, "in_the_top_angstrom_of_a_cell_of_the_bare_face": "3 F and 1 Y", "area_angstrom2": 130.6, "film_principal_strains": [0.0551, -0.0686], "angle_as_laid_between_film_shortest_in_plane_bond_and_face_shortest_repeat_degrees": 28.2, "k_mesh": [4, 2, 1], "electron_barrier_with_HSE06_edges_eV": 4.23, "ceramic_HSE06_gap_on_its_mesh_eV": 10.32, "barrier_range_over_the_middle_atoms_eV": 1.12, "barrier_definition": "The bulk's HSE06 conduction edge, lined up on the electrostatic potential at the slab's middle atoms, less the slab's r²SCAN+rVV10 Fermi level. The range is the span of those atoms' line-ups. That span is between single sites of a thin, relaxed slab, and isn't the mean's error. In 173 test designs the innermost atoms alone moved the mean by at most about 0.25 eV.", "bulk_HSE06_and_r2SCAN_edges_seconds_on_16_CPUs": 31, "crystals": ["YF₃ is indexed in Pnma, with a = 6.364 Å, b = 6.838 Å, c = 4.347 Å, as DFT relaxed it. It started from the Crystallography Open Database's entry 4124705, which PET-MAD relaxed first."], "structure_relaxed_by_PET_MAD": {"cell_angstrom": [[6.364, 0.0, 0.0], [0.0, 20.515, 0.0], [0.0, 0.0, 27.692]], "elements": ["F", "F", "F", "F", "F", "F", "F", "F", "F", "Y", "Y", "Y", "Y", "Y", "Y", "F", "F", "F", "F", "F", "F", "F", "F", "F", "F", "F", "F", "F", "F", "F", "F", "F", "F", "Y", "Y", "Y", "Y", "Y", "Y", "F", "F", "F", "F", "F", "F", "F", "F", "F", "F", "F", "F", "F", "F", "F", "F", "F", "F", "Y", "Y", "Y", "Y", "Y", "Y", "F", "F", "F", "F", "F", "F", "F", "F", "F", "F", "F", "F", "F", "F", "F", "F", "F", "F", "Y", "Y", "Y", "Y", "Y", "Y", "F", "F", "F", "F", "F", "F", "F", "F", "F", "Ag", "Ag", "Ag", "Ag", "Ag", "Ag", "Ag", "Ag", "Ag", "Ag", "Ag", "Ag", "Ag", "Ag", "Ag", "Ag", "Ag", "Ag", "Ag", "Ag", "Ag", "Ag", "Ag", "Ag", "Ag", "Ag", "Ag", "Ag", "Ag", "Ag", "Ag", "Ag", "Ag", "Ag", "Ag", "Ag", "Ag", "Ag", "Ag", "Ag", "Ag", "Ag", "Ag", "Ag", "Ag", "Ag", "Ag", "Ag", "Ag", "Ag", "Ag", "Ag", "Ag", "Ag", "Ag", "Ag", "Ag", "Ag", "Ag", "Ag", "Ag", "Ag", "Ag", "Ag"], "positions_angstrom": [[2.521, 3.184, 5.501], [2.521, 10.023, 5.501], [2.521, 16.861, 5.501], [2.522, 0.232, 5.5], [2.522, 7.071, 5.5], [2.522, 13.909, 5.5], [0.271, 5.128, 6.167], [0.271, 11.967, 6.167], [0.271, 18.805, 6.167], [3.981, 1.709, 6.3], [3.981, 8.547, 6.3], [3.981, 15.386, 6.3], [2.376, 5.128, 6.665], [2.376, 11.966, 6.665], [2.376, 18.805, 6.665], [6.081, 1.709, 6.825], [6.081, 8.548, 6.825], [6.081, 15.386, 6.825], [4.338, 3.858, 6.897], [4.338, 10.697, 6.897], [4.338, 17.535, 6.897], [4.338, 6.398, 6.897], [4.338, 13.237, 6.897], [4.338, 20.075, 6.897], [1.156, 3.779, 8.04], [1.156, 10.618, 8.04], [1.156, 17.456, 8.04], [1.156, 6.478, 8.039], [1.156, 13.316, 8.039], [1.156, 20.155, 8.039], [3.018, 1.71, 8.199], [3.018, 8.548, 8.199], [3.018, 15.386, 8.199], [5.627, 5.129, 8.245], [5.627, 11.967, 8.245], [5.627, 18.805, 8.245], [0.832, 1.71, 8.853], [0.832, 8.548, 8.853], [0.832, 15.386, 8.853], [3.321, 5.129, 8.955], [3.321, 11.967, 8.955], [3.321, 18.806, 8.955], [5.308, 2.987, 9.094], [5.308, 9.826, 9.094], [5.308, 16.664, 9.094], [5.308, 0.432, 9.094], [5.308, 7.271, 9.094], [5.308, 14.109, 9.094], [2.143, 2.988, 10.28], [2.148, 9.826, 10.279], [2.144, 16.668, 10.282], [2.157, 0.43, 10.277], [2.15, 7.266, 10.269], [2.144, 14.104, 10.278], [0.232, 5.121, 10.437], [0.238, 11.966, 10.434], [0.239, 18.798, 10.435], [4.018, 1.71, 10.525], [4.016, 8.546, 10.522], [4.011, 15.384, 10.516], [2.45, 5.13, 11.046], [2.461, 11.965, 11.074], [2.461, 18.802, 11.077], [6.231, 1.71, 11.164], [6.228, 8.537, 11.164], [6.22, 15.386, 11.166], [4.309, 3.834, 11.332], [4.338, 10.652, 11.309], [4.335, 17.492, 11.31], [4.318, 6.428, 11.33], [4.333, 13.271, 11.297], [4.343, 20.118, 11.317], [1.274, 3.877, 12.566], [1.224, 10.706, 12.536], [1.219, 17.542, 12.555], [1.258, 6.385, 12.536], [1.225, 13.223, 12.541], [1.221, 20.065, 12.518], [3.004, 1.697, 12.547], [2.998, 8.554, 12.54], [2.983, 15.387, 12.538], [5.636, 5.13, 12.638], [5.617, 11.969, 12.622], [5.612, 18.798, 12.635], [0.908, 1.701, 13.082], [0.906, 8.548, 13.083], [0.889, 15.377, 13.084], [3.668, 5.154, 13.519], [3.553, 11.964, 13.35], [3.552, 18.8, 13.362], [5.593, 3.08, 13.625], [5.611, 9.966, 13.719], [5.581, 16.786, 13.718], [5.632, 0.256, 13.764], [5.623, 7.149, 13.694], [5.571, 13.979, 13.668], [5.61, 23.56, 16.038], [3.213, 22.275, 15.904], [7.254, 20.979, 16.067], [6.472, 27.313, 16.026], [3.968, 26.196, 15.893], [8.038, 24.753, 15.938], [4.819, 29.947, 15.988], [8.767, 28.728, 15.982], [5.689, 33.803, 16.029], [3.24, 32.576, 15.827], [7.256, 31.217, 15.989], [6.477, 37.64, 16.038], [4.021, 36.42, 15.895], [8.05, 35.12, 16.049], [4.847, 40.239, 16.024], [8.83, 38.965, 15.809], [7.63, 22.918, 18.071], [5.224, 21.654, 18.064], [2.873, 20.317, 18.029], [8.432, 26.731, 18.033], [6.025, 25.476, 18.057], [3.645, 24.211, 18.015], [6.824, 29.322, 18.066], [4.442, 28.03, 18.022], [7.656, 33.147, 18.048], [5.242, 31.898, 18.02], [2.865, 30.637, 18.028], [8.441, 37.058, 18.038], [6.034, 35.749, 18.076], [3.674, 34.439, 18.009], [6.848, 39.564, 18.06], [4.452, 38.299, 18.016], [5.644, 23.554, 20.154], [3.257, 22.271, 20.154], [7.235, 20.989, 20.154], [6.439, 27.4, 20.154], [4.053, 26.118, 20.154], [8.03, 24.836, 20.154], [4.848, 29.965, 20.154], [8.826, 28.682, 20.154], [5.644, 33.811, 20.154], [3.257, 32.529, 20.154], [7.235, 31.247, 20.154], [6.439, 37.658, 20.154], [4.053, 36.376, 20.154], [8.03, 35.093, 20.154], [4.848, 40.222, 20.154], [8.826, 38.94, 20.154], [7.633, 22.912, 22.192], [5.246, 21.63, 22.192], [2.859, 20.348, 22.192], [8.428, 26.759, 22.192], [6.042, 25.477, 22.192], [3.655, 24.195, 22.192], [6.837, 29.324, 22.192], [4.45, 28.041, 22.192], [7.633, 33.17, 22.192], [5.246, 31.888, 22.192], [2.859, 30.606, 22.192], [8.428, 37.017, 22.192], [6.042, 35.734, 22.192], [3.655, 34.452, 22.192], [6.837, 39.581, 22.192], [4.45, 38.299, 22.192]]}, "structure_relaxed_by_DFT": {"cell_angstrom": [[6.364, 0.0, 0.0], [0.0, 20.515, 0.0], [0.0, 0.0, 27.692]], "elements": ["F", "F", "F", "F", "F", "F", "F", "F", "F", "Y", "Y", "Y", "Y", "Y", "Y", "F", "F", "F", "F", "F", "F", "F", "F", "F", "F", "F", "F", "F", "F", "F", "F", "F", "F", "Y", "Y", "Y", "Y", "Y", "Y", "F", "F", "F", "F", "F", "F", "F", "F", "F", "F", "F", "F", "F", "F", "F", "F", "F", "F", "Y", "Y", "Y", "Y", "Y", "Y", "F", "F", "F", "F", "F", "F", "F", "F", "F", "F", "F", "F", "F", "F", "F", "F", "F", "F", "Y", "Y", "Y", "Y", "Y", "Y", "F", "F", "F", "F", "F", "F", "F", "F", "F", "Ag", "Ag", "Ag", "Ag", "Ag", "Ag", "Ag", "Ag", "Ag", "Ag", "Ag", "Ag", "Ag", "Ag", "Ag", "Ag", "Ag", "Ag", "Ag", "Ag", "Ag", "Ag", "Ag", "Ag", "Ag", "Ag", "Ag", "Ag", "Ag", "Ag", "Ag", "Ag", "Ag", "Ag", "Ag", "Ag", "Ag", "Ag", "Ag", "Ag", "Ag", "Ag", "Ag", "Ag", "Ag", "Ag", "Ag", "Ag", "Ag", "Ag", "Ag", "Ag", "Ag", "Ag", "Ag", "Ag", "Ag", "Ag", "Ag", "Ag", "Ag", "Ag", "Ag", "Ag"], "positions_angstrom": [[2.521, 3.184, 5.501], [2.521, 10.023, 5.501], [2.521, 16.861, 5.501], [2.522, 0.232, 5.5], [2.522, 7.071, 5.5], [2.522, 13.909, 5.5], [0.271, 5.128, 6.167], [0.271, 11.967, 6.167], [0.271, 18.805, 6.167], [3.981, 1.709, 6.3], [3.981, 8.547, 6.3], [3.981, 15.386, 6.3], [2.376, 5.128, 6.665], [2.376, 11.966, 6.665], [2.376, 18.805, 6.665], [6.081, 1.709, 6.825], [6.081, 8.548, 6.825], [6.081, 15.386, 6.825], [4.338, 3.858, 6.897], [4.338, 10.697, 6.897], [4.338, 17.535, 6.897], [4.338, 6.398, 6.897], [4.338, 13.237, 6.897], [4.338, 20.075, 6.897], [1.156, 3.779, 8.04], [1.156, 10.618, 8.04], [1.156, 17.456, 8.04], [1.156, 6.478, 8.039], [1.156, 13.316, 8.039], [1.156, 20.155, 8.039], [3.018, 1.71, 8.199], [3.018, 8.548, 8.199], [3.018, 15.386, 8.199], [5.627, 5.129, 8.245], [5.627, 11.967, 8.245], [5.627, 18.805, 8.245], [0.832, 1.71, 8.853], [0.832, 8.548, 8.853], [0.832, 15.386, 8.853], [3.321, 5.129, 8.955], [3.321, 11.967, 8.955], [3.321, 18.806, 8.955], [5.308, 2.987, 9.094], [5.308, 9.826, 9.094], [5.308, 16.664, 9.094], [5.308, 0.432, 9.094], [5.308, 7.271, 9.094], [5.308, 14.109, 9.094], [2.147, 2.991, 10.263], [2.149, 9.83, 10.257], [2.146, 16.667, 10.257], [2.152, 0.426, 10.254], [2.154, 7.263, 10.255], [2.147, 14.102, 10.255], [0.249, 5.12, 10.408], [0.24, 11.963, 10.401], [0.238, 18.799, 10.399], [4.013, 1.708, 10.529], [4.016, 8.547, 10.525], [4.011, 15.383, 10.525], [2.476, 5.129, 11.096], [2.464, 11.965, 11.088], [2.462, 18.802, 11.088], [6.238, 1.702, 11.122], [6.24, 8.547, 11.123], [6.232, 15.383, 11.122], [4.338, 3.825, 11.266], [4.338, 10.659, 11.269], [4.336, 17.494, 11.268], [4.349, 6.435, 11.269], [4.336, 13.269, 11.267], [4.338, 20.111, 11.276], [1.244, 3.868, 12.542], [1.219, 10.705, 12.515], [1.208, 17.539, 12.516], [1.233, 6.389, 12.507], [1.216, 13.224, 12.507], [1.212, 20.061, 12.496], [2.972, 1.703, 12.511], [2.979, 8.549, 12.502], [2.968, 15.388, 12.504], [5.628, 5.125, 12.604], [5.61, 11.962, 12.608], [5.602, 18.795, 12.613], [0.877, 1.695, 13.072], [0.887, 8.545, 13.075], [0.872, 15.378, 13.073], [3.571, 5.145, 13.294], [3.534, 11.961, 13.279], [3.523, 18.791, 13.278], [5.544, 3.077, 13.545], [5.559, 9.935, 13.604], [5.546, 16.767, 13.615], [5.569, 0.274, 13.642], [5.579, 7.144, 13.611], [5.544, 13.981, 13.592], [5.619, 23.56, 15.973], [3.198, 22.314, 15.878], [7.26, 20.971, 16.008], [6.457, 27.341, 15.965], [3.98, 26.182, 15.86], [8.008, 24.818, 15.881], [4.798, 29.987, 15.913], [8.765, 28.73, 15.94], [5.684, 33.783, 15.967], [3.21, 32.611, 15.796], [7.242, 31.231, 15.94], [6.466, 37.674, 15.971], [4.037, 36.394, 15.857], [8.029, 35.139, 16.007], [4.839, 40.273, 15.949], [8.834, 38.964, 15.784], [7.618, 22.936, 17.971], [5.213, 21.666, 17.974], [2.87, 20.322, 17.947], [8.424, 26.741, 17.954], [6.011, 25.492, 17.961], [3.636, 24.223, 17.936], [6.808, 29.336, 17.968], [4.427, 28.056, 17.937], [7.643, 33.157, 17.964], [5.228, 31.903, 17.942], [2.854, 30.644, 17.945], [8.431, 37.067, 17.958], [6.017, 35.764, 17.974], [3.665, 34.446, 17.936], [6.833, 39.582, 17.971], [4.444, 38.312, 17.923], [5.634, 23.566, 20.023], [3.247, 22.283, 20.023], [7.225, 21.001, 20.023], [6.429, 27.412, 20.023], [4.042, 26.13, 20.023], [8.02, 24.848, 20.023], [4.838, 29.977, 20.023], [8.816, 28.694, 20.023], [5.634, 33.823, 20.023], [3.247, 32.541, 20.023], [7.225, 31.259, 20.023], [6.429, 37.67, 20.023], [4.042, 36.388, 20.023], [8.02, 35.105, 20.023], [4.838, 40.234, 20.023], [8.816, 38.952, 20.023], [7.622, 22.924, 22.06], [5.236, 21.642, 22.06], [2.849, 20.36, 22.06], [8.418, 26.771, 22.06], [6.031, 25.489, 22.06], [3.645, 24.207, 22.06], [6.827, 29.336, 22.06], [4.44, 28.053, 22.06], [7.622, 33.182, 22.06], [5.236, 31.9, 22.06], [2.849, 30.618, 22.06], [8.418, 37.029, 22.06], [6.031, 35.746, 22.06], [3.645, 34.464, 22.06], [6.827, 39.593, 22.06], [4.44, 38.311, 22.06]]}, "run_times": ["search of a film's placings with PET-MAD (160 atoms): 129 s on 16 vCPUs (AMD EPYC).", "r²SCAN+rVV10 relaxation of a slab, 5 runs (64 to 160 atoms): 91 to 709 s each on 16 vCPUs (AMD EPYC, Intel Xeon).", "r²SCAN+rVV10 levels of a slab (160 atoms): 129 s on 16 vCPUs (AMD EPYC)."]}